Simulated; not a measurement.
{"formula": "Ca2SiO4", "space_group": "Pnma", "property": "vacancy", "of": {"defect": "Ca vacancy", "site": ["Ca", "4a", 0, 0, 0], "charge": 0}, "method": {"name": "r²SCAN supercell, relaxed in a fixed cell", "program": "dft", "known_error": "In 25 pure metals the vacancy's energy was 0.3 eV from the measured one on average and up to 1.1 eV off, and five vacancies other than O's in compounds with a gap were 0.2 to 1.1 eV too low; no alloy or metallic compound was checked, and of magnetic compounds only two oxides, whose O vacancies were 0.3 and 0.9 eV too high."}, "notes": ["It is in a supercell of 112 atoms that repeats every 12.2 Å.", "In the compound the chemical potential of Ca is at most its element's, and wherever it is lower, the vacancy costs less by as much.", "Only the neutral defect was calculated, though in a crystal with a gap a charged one may cost less.", "An element's sites are numbered in the order in which the structure lists them.", "The remaining notes are on the crystal's structure and ground state.", "The gap in r²SCAN is typically 20 to 30% too narrow, by our tests."], "caution": "Some of these results are doubtful; see the notes after them.", "structure": {"cell": {"a": 11.206, "b": 6.748, "c": 5.075}, "sites": [["Ca", "4a", 0, 0, 0], ["Ca", "4c", 0.2193, 0.25, 0.4903], ["Si", "4c", 0.4036, 0.25, 0.9272], ["O", "4c", 0.0391, 0.25, 0.7028], ["O", "4c", 0.4073, 0.25, 0.2475], ["O", "8d", 0.1623, 0.5555, 0.297]], "relaxed_in": "r²SCAN", "starting_structure": "a measured one from the Crystallography Open Database"}, "values": {"formation_energy_with_its_atom_put_in_its_element_eV": 10.01, "the_same_with_no_atom_moved_eV": 10.67, "element_as": "fcc Ca (space group Fm-3m)", "change_of_net_moment_muB": 2.0}, "ground_state": {"method": "r²SCAN", "program": "dft", "energy_above_hull_meV_per_atom": 0, "magnetic_order": "none"}, "notes_on_the_results": {"notes": ["Of the sites that DFT relaxed, the cheapest is Ca1.", "Relaxing moves the nearest atoms: 6 O by 0.03 to 0.21 Å outwards.", "The crystal's gap in r²SCAN is 4.80 eV, and the vacancy leaves 2.0 empty states about 0.3 eV above the valence band.", "Many real oxides, nitrides and halides trap a hole on one or two anions beside a cation's vacancy, and a functional without exact exchange tends to spread it. So such a vacancy's empty levels may lie much deeper in the gap, and nothing here shows that it is a shallow acceptor.", "A learned potential (PET-OMat) gave DFT its first guess, and found no other low minimum by pushing the atoms around this vacancy. Four further starting structures for DFT, on one of the sites, had a new bond between two of the vacancy's anions. Those gave no clearly lower form. Also relaxed: Ca1 from a starting structure with bonded anions, 1.04 eV higher (its largest move is O's 1.16 Å, its shortest new contact is O–O at 1.51 Å and its highest filled level lies about 0.5 eV above the valence band); Ca1 from a starting structure with bonded anions, 1.42 eV higher (its largest move is O's 0.63 Å, its shortest new contact is O–O at 1.57 Å and its highest filled level lies about 0.7 eV above the valence band); Ca1 from a starting structure with bonded anions, 2.06 eV higher (its largest move is O's 1.65 Å, its shortest new contact is O–O at 1.53 Å and its highest filled level lies about 0.7 eV above the valence band); Ca1 from a starting structure with bonded anions, 2.38 eV higher. A further site was relaxed only with that potential, which puts Ca2 higher, though it can misrank them."]}, "run_times": {"this_property": ["The learned potential PET-OMat, relaxations of a supercell with a vacancy (111 atoms, 2 defect positions): 2.5 min on 16 vCPUs (AMD EPYC).", "r²SCAN relaxation in a fixed cell, 7 runs (4 k-points): from 33 s (112 atoms, 5 steps) to 1.7 min (111 atoms, spin-polarised, 9 steps) on 16 vCPUs (AMD EPYC), summing to 6.8 min.", "r²SCAN single point, 14 runs (111 atoms, spin-polarised): from 39 s (4 k-points) to 2.1 min (16 k-points) on 16 vCPUs (AMD EPYC), summing to 13 min.", "r²SCAN single point, 2 runs (28 atoms): 13 s (16 k-points) and 25 s (64 k-points) on 4 vCPUs (AMD EPYC).", "Together these used 5.9 vCPU-hours.", "Its runs, timed or not, include those on the perfect crystal, but not any shared ones behind its element's energy."]}}